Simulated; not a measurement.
{"formula": "HfS2", "space_group": "R-3m", "property": "point defect", "of": {"defect": "Cl on S's site"}, "method": {"name": "HSE06 supercell at one k-point, with the atoms held where r²SCAN+rVV10 left them after a search in PBEsol, and corrected for its size", "program": "VASP 6.6.1, with our DFT code for the band gap and the permittivities, and pydefect 0.10.1 for the correction", "known_error": "Twenty donors' levels were 0.13 eV from measured ones on average, but the eight deeper than 0.1 eV were 0.3 off and the worst 1.2."}, "notes": ["Charges from +1 to −1 were calculated, in a supercell of 48 atoms whose images lie 10.3 Å apart. There, at one mean-value k-point, away from Γ, VASP relaxed eight defect structures with PBEsol, and then, with r²SCAN+rVV10, the best at each charge that the defect held. A relaxation stops, often at its first step in the second functional, once it is predicted to gain under 4 meV more in the first or 8 meV in the second, and that gain is counted. One that runs out of steps may have up to 50 meV left. The size correction (after Kumagai and Oba) uses a static permittivity of 5 to 36 by axis.", "Only the nearest neighbours are listed, so longer bonds may be left out.", "A shallow level's depth isn't the hybrid's own, since the model takes its mass and permittivity from the study in r²SCAN.", "The remaining notes are on the crystal's structure and ground state.", "The gap in r²SCAN+rVV10 is typically 20 to 30% too narrow, by our tests."], "caution": "Some of these results are doubtful; see the notes after them.", "structure": {"cell": {"a": 3.633, "c": 18.021}, "sites": [["Hf", "3a", 0, 0, 0], ["S", "6c", 0, 0, 0.2536]], "relaxed_in": "r²SCAN+rVV10", "starting_structure": "a calculated one from the Alexandria database"}, "values": {"host_band_gap_eV": 1.78, "stable_charges": [1, 0], "transition_levels": [{"charges": "+1/0", "above_valence_band_eV": 1.76, "below_conduction_band_eV": 0.02, "kind": "shallow donor"}]}, "ground_state": {"method": "r²SCAN+rVV10", "program": "our DFT code", "energy_above_hull_meV_per_atom": 7, "magnetic_order": "none"}, "notes_on_the_results": {"notes": ["VASP then ran HSE06 on two of the defect's structures and on the perfect cell, with the atoms held. Those are the states that were stable in r²SCAN or might become so, and the hybrid hasn't tested any other charge. The valence-band top is the perfect cell's highest level, moved by r²SCAN's step from its k-point to the true top, and the gap of 1.8 eV is HSE06's by our DFT code. These values leave out spin–orbit coupling, which hardly changes the ground state's gap.", "As the Fermi level rises through the gap, the defect's charge goes from +1 to 0. (+1/0) is shallow: no deeper state of its electron was found, and a hydrogen-like model with a calculated band mass of 0.48 free-electron masses binds it by roughly 0.019 eV. No negative state was found to be stable in the gap.", "Counting from the valence-band top, the study from r²SCAN+rVV10's energies, in the same gap, has (+1/0) shallow, about 0.019 eV from the conduction-band bottom by a hydrogen-like model.", "At a charge of +1, it has 3 Hf at 2.68 Å, where S had 3 Hf at 2.54 Å.", "In HSE06 some of the charge is in a band at a charge of 0, so that state is left out.", "At a charge of −1 the extra electrons spread widely from each of the search's usual starting structures that settled in PBEsol, whose conduction band lies too low. So four distorted starting structures were relaxed again at a k-point where that band lies 0.28 eV higher. None gave a settled structure with those electrons localised in the gap. A DX centre isn't ruled out.", "These further numbers aren't settled. A state at a charge of 0 isn't counted, since some of the charge is in a band. If it is counted, then by HSE06's own states, at +1 and 0, (+1/0) lies 0.10 eV inside the conduction band. The energy of so spread an electron depends on the cell. At its one k-point, the perfect crystal's lowest empty level lies 0.33 eV above the conduction-band bottom, and the electron gains up to 0.12 eV by exchange with itself.", "The remaining notes are on the crystal's structure and ground state.", "The crystal lies 7 meV per atom above another structure of this formula, in space group P-3m1."]}, "run_times": {"this_property": ["Our DFT code, r²SCAN single point, 2 runs (3 atoms): 3 s (196 k-points) and 4 s (500 k-points) on 4 vCPUs (AMD EPYC).", "Our DFT code, r²SCAN single point with band energies, 3 runs (3 atoms): from 5 s (196 k-points, bands at 16 k-points) to 6 s (196 k-points, bands at 99 k-points) on 4 vCPUs (AMD EPYC), summing to 16 s.", "Our DFT code, HSE06 single point with band energies (3 atoms, 256 k-points, bands at 3 k-points): 31 s on 16 vCPUs (AMD EPYC).", "Our DFT code, r²SCAN DFPT Γ-point phonons, permittivity and Born charges with their ground state (3 atoms, 242 k-points, further k-points of its own for the field's response): 21 s on 4 vCPUs (AMD EPYC).", "pydefect, finite-size charge corrections, 8 runs: 2 to 4 s each on 4 vCPUs, summing to 18 s.", "Its runs, timed or not, include those on the perfect crystal, and the semilocal search for the defect's structures."]}}